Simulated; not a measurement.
{"formula": "Ba2SiO2S2", "space_group": "P2_1/m", "property": "spin–orbit splittings at the band edges", "method": {"name": "r²SCAN with spin–orbit coupling", "program": "dft", "known_error": "In our tests on 11 semiconductors with no atom heavier than tellurium, r²SCAN's split-off energies were typically 5% under the measured ones (in Carrier and Wei, arXiv:cond-mat/0403409), while its gaps are usually too narrow, and its spin splittings have had only one test against measurement (Sakano et al., arXiv:1205.3005)."}, "notes": ["The bands, and so the gap, were made self-consistent with spin–orbit coupling, with no atom moved.", "The crystal has an inversion, which with time reversal keeps every level twofold, so no band's spins are split.", "Coordinates of k are in the reciprocal axes of the conventional cell.", "The remaining notes are on the crystal's structure and ground state.", "The gap in r²SCAN is typically 20 to 30% too narrow, by our tests."], "values": {"r²SCAN_gap_without_the_coupling_eV": 3.65, "r²SCAN_gap_with_the_coupling_eV": 3.65, "valence_top_at": "zone-boundary point k = (0.5, 0, 0)", "conduction_bottom_at": "zone-boundary point k = (0.5, 0, 0)", "valence_spin_splitting_meV": 0, "valence_spin_splitting_coefficient_α_eV_Å": 0, "conduction_spin_splitting_meV": 0, "conduction_spin_splitting_coefficient_α_eV_Å": 0}, "structure": {"cell": {"a": 6.563, "b": 6.146, "c": 8.085, "beta": 108.3}, "sites": [["Ba", "2e", 0.1901, 0.25, 0.0265], ["Ba", "2e", 0.2257, 0.25, 0.5549], ["Si", "2e", 0.7896, 0.25, 0.2068], ["O", "4f", 0.0596, 0.5337, 0.7473], ["S", "2e", 0.5921, 0.25, 0.3718], ["S", "2e", 0.6354, 0.25, 0.9317]], "relaxed_in": "r²SCAN", "starting_structure": "a calculated one from the Open Quantum Materials Database"}, "ground_state": {"method": "r²SCAN", "program": "dft", "energy_above_hull_meV_per_atom": 110, "magnetic_order": "none"}, "notes_on_the_results": {"notes": ["Without the coupling, neither edge is a threefold level that lies clear of the other bands, so no split-off energy is given."]}, "run_times": {"this_property": ["r²SCAN+SOC single point with band energies (14 atoms, 36 k-points, with a search for the band edges over many further k-points): 17 s on 16 vCPUs (AMD EPYC)."]}}